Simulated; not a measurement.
{"material": "amorphous Si₆₁Li₂₅B₁₄ oxide", "nominal_atomic_percent": {"B": 5.48, "Li": 9.78, "O": 60.86, "Si": 23.87}, "how_its_cells_were_made": "The learned potential PET-MAD-S 1.6 cooled 6 melts of about 100 atoms (starting temperature 4100 to 4500 K) at 110 to 120 K/ps, with its pressure corrected to DFT's, to 45% of their starting temperature, and then to 300 K in a few ps. VASP, in r²SCAN+rVV10 without spin, then relaxed each glass's atoms and volume at 0 K. Springs kept the hot anions from pairing. So fast a quench leaves more disorder than a real glass has, and the composition may really crystallise or unmix.", "cell": "Number 5 of 6. One cell's values scatter about the glass's.", "atoms_in_the_cell": {"B": 5, "Li": 9, "O": 60, "Si": 24}, "structure": {"method": "A learned potential's quench, last relaxed in r²SCAN+rVV10 by our DFT code.", "cubic_cell_side_angstrom": 10.526, "positions_angstrom": {"B": [[4.76, 5.17, 3.48], [2.2, 5.68, 2.98], [1.7, 9.43, 4.9], [2.92, 9.2, 0.95], [1.15, 3.11, 8.07]], "Li": [[3.2, 3.47, 1.97], [10.4, 9.15, 0.14], [3.34, 5.09, 9.32], [3.13, 4.14, 6.39], [9.99, 8.59, 7.99], [5.47, 0.12, 8.41], [3.68, 6.79, 5.09], [5.18, 5.76, 0.26], [1.14, 1.73, 0.81]], "O": [[1.68, 8.62, 1.08], [6.37, 1.86, 7.58], [4.1, 1.14, 3.25], [3.62, 9.3, 2.11], [7.02, 8.09, 5.38], [2.94, 2.03, 0.57], [0.31, 1.02, 6.08], [3.71, 0.09, 7.94], [4.7, 6.27, 8.98], [10.38, 0.52, 0.17], [5.39, 4.06, 6.67], [9.34, 0.53, 8.12], [1.2, 2.42, 4.24], [1.68, 2.87, 6.86], [9.81, 4.77, 6.67], [2.68, 6.0, 6.47], [3.35, 9.57, 10.27], [8.85, 3.4, 0.0], [9.33, 6.9, 5.17], [6.96, 4.03, 8.8], [1.72, 4.41, 2.71], [10.02, 4.55, 4.11], [6.89, 10.42, 10.1], [2.64, 8.09, 8.24], [0.71, 2.19, 8.94], [4.92, 9.28, 4.3], [5.96, 1.97, 4.88], [4.49, 3.72, 3.51], [7.83, 3.85, 2.38], [3.49, 5.93, 3.28], [3.4, 2.3, 5.47], [1.05, 9.24, 3.67], [0.45, 6.93, 7.67], [7.25, 5.47, 0.39], [9.29, 9.35, 6.11], [4.39, 3.03, 8.85], [6.62, 6.26, 7.14], [6.43, 8.25, 8.91], [7.97, 1.4, 1.51], [1.12, 10.03, 8.67], [8.49, 8.91, 3.54], [9.0, 8.69, 9.49], [8.13, 6.46, 2.67], [5.62, 2.02, 0.39], [4.86, 8.02, 6.74], [1.76, 8.33, 5.73], [8.25, 1.24, 5.79], [7.64, 4.79, 5.24], [9.99, 8.08, 1.74], [4.08, 4.31, 0.48], [5.24, 5.73, 4.77], [1.09, 4.46, 8.51], [9.2, 5.53, 9.07], [1.31, 6.7, 2.95], [6.16, 10.28, 6.41], [7.44, 8.34, 1.01], [5.67, 5.51, 2.42], [2.28, 0.09, 5.18], [10.24, 2.78, 2.14], [6.0, 10.42, 2.08]], "Si": [[6.25, 5.26, 5.93], [0.49, 3.53, 3.37], [8.57, 8.32, 5.06], [8.08, 4.61, 9.79], [7.52, 8.89, 9.96], [4.48, 2.31, 4.3], [9.18, 5.28, 5.27], [8.73, 2.81, 1.51], [5.69, 8.93, 5.68], [2.75, 9.66, 8.71], [9.45, 0.44, 6.5], [10.41, 5.44, 8.0], [5.76, 3.28, 8.05], [4.19, 2.78, 10.51], [1.96, 7.3, 7.01], [5.57, 7.17, 8.04], [4.67, 10.18, 2.95], [0.09, 0.69, 9.15], [7.2, 5.29, 2.03], [8.44, 7.98, 2.21], [6.59, 0.82, 0.88], [6.68, 1.25, 6.12], [0.92, 8.18, 2.46], [1.79, 1.66, 5.6]]}}, "density": {"method": "The volume that VASP's r²SCAN+rVV10 gave after the learned potential's quench.", "known_error": "It was 4% from the measured density (root mean square) in 45 oxide glasses and dense films.", "g_per_cm3": 2.49}, "thermal_conductivity": {"method": "Calculated by the harmonic theory of Allen and Feldman, in r²SCAN+rVV10 without spin, by our plane-wave PAW DFT code. That relaxed the cell's atoms again at its volume, to 0.003 eV/Å, and found its force constants by perturbation theory, at 500 eV and Γ. They were interpolated to 4×4×4 wavevectors, with the long-ranged forces of the Born charges. A mode's diffusivity sums its couplings to the others by the heat flux, and we gave that sum's delta function a Gaussian's standard deviation of 1.5 meV, which is four spacings of the lower half of the modes. The modes have Bose–Einstein statistics, and the structure is frozen at every temperature. Anharmonicity, the long free paths of sound waves, any electrons' heat and a film's interfaces are left out.", "known_error": "It usually reads low, and it failed its check on films. For about 55 bulk oxide glasses at room temperature, it gave a median 0.8 of the measured value, and 0.65 to 1.1 for eight in ten. About a quarter of those were measured as diffusivities, which we multiplied by our own heat capacities. For 19 oxide and nitride films the median was 0.8 too, but that range was 0.5 to 1.6, and it predicted the changes between one laboratory's films no better than assuming none. In–Zn and In–Ga–Zn oxides read 0.45 to 0.75, and no oxide of Hf or Zr could be checked. Other temperatures are nearly unchecked, and the cold values can be much lower still, as Si₃N₄'s was at 100 K.", "at_300_k_w_per_m_k": 1.07, "along_x_y_and_z_at_300_k_w_per_m_k": [1.06, 1.07, 1.08], "by_temperature_w_per_m_k": {"100 K": 0.498, "150 K": 0.715, "200 K": 0.871, "250 K": 0.984, "300 K": 1.07, "400 K": 1.18, "500 K": 1.26, "600 K": 1.3}}, "dielectric_response": {"method": "Perturbation theory in r²SCAN+rVV10 by our DFT code, on a shifted 2×2×2 mesh, with the ions' part from the harmonic modes at Γ. One soft mode can dominate that part in a cell.", "known_error": "These weren't themselves checked against measurements. In 356 oxide cells both constants were a median 2% above those of a method in VASP, whose static constant erred by about 25% against measured oxides. That one was 1.6 to 1.8 times too high for five of nine films with much La or Zr, and only 0.4 to 0.6 of the four highest measured constants, those of Nb₂O₅, SrTa₂O₆, LaLuO₃ and a bismuth borate.", "electronic_dielectric_constant": 2.41, "static_dielectric_constant": 5.28, "mean_born_charges_e": {"B": 2.38, "Li": 1.06, "O": -1.67, "Si": 3.27}}, "run_times": ["r²SCAN+rVV10 relaxation, perturbation theory with a field and Allen–Feldman sums in our DFT code (98 atoms): 411 s on 16 vCPUs (AMD EPYC)."]}